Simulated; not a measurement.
{"formula": "MgNi2H3", "space_group": "Cmce", "property": "orbital make-up of the electronic states", "method": {"name": "r²SCAN, with Löwdin's projections of the states", "program": "our DFT code", "known_error": "In our tests on 61 crystals, our DFT code and VASP agreed within 0.05 eV on a centre and 1 point on a share nine times in ten, but another choice of orbitals often changes a share by 10 to 60% of itself, and typically moves a centre by 0.1 eV, or by 0.3 for an early metal's d and 0.7 for a metal's p."}, "notes": ["Our DFT code projects the states on free atoms' orbitals, made orthogonal by Löwdin's method, and our own script averages over energy, so counts and shares are approximate.", "A shell's centre is the mean energy of the middle 80% of its filled states, over all its element's atoms, and its marks are the means around their 10% and 90% points. Its count includes its share of the bonds, so a formally empty shell has one too.", "Energies are from the Fermi level, and states are counted down to −12 eV. A shell may have gaps between its marks, so its centre is a mean and needn't be a level. Weight in a distant band can pull a mark far out, and the centre too.", "Densities of states are of both spins, and are converged to about 5%, except beside narrow peaks and in dips. Those at the Fermi level are averaged over about 0.1 eV, so beside a steep edge they take in its tail.", "The rest of the states lies in shells that aren't named, such as most elements' outer s, or in no orbital, as between the atoms. Most metals' empty p shells aren't projected on, so their neighbours' counts and shares take in part of that weight."], "values": {"filled_shells": {"Ni 3d": {"electrons_per_atom": 9.0, "centre_eV": -1.85, "lower_mark_eV": -4.1, "upper_mark_eV": -0.6}, "H 1s": {"electrons_per_atom": 1.3, "centre_eV": -7.16, "lower_mark_eV": -9.7, "upper_mark_eV": -3.7}}, "states_at_the_fermi_level_per_eV_per_atom": 0.19, "mean_states_per_eV_per_atom_in_ranges_from_the_fermi_level": {"−1.5 to 0 eV": 0.93, "−0.3 to 0 eV": 0.29, "0 to 0.3 eV": 0.13, "0 to 1.5 eV": 0.086}, "shares_at_the_fermi_level_percent": {"Ni 3d": 74, "H 1s": 13, "the rest": 13}, "states_at_the_fermi_level_per_eV_per_atom_of_its_element": {"Ni 3d": 0.41, "H 1s": 0.047}}, "structure": {"cell": {"a": 4.461, "b": 8.764, "c": 4.643}, "sites": [["Mg", "4a", 0, 0, 0], ["Ni", "8f", 0, 0.1847, 0.4483], ["H", "4b", 0.5, 0, 0], ["H", "8e", 0.25, 0.2878, 0.25]], "relaxed_in": "r²SCAN", "starting_structure": "a calculated one from the Open Quantum Materials Database"}, "ground_state": {"method": "r²SCAN", "program": "our DFT code", "energy_above_hull_meV_per_atom": 0, "magnetic_order": "none"}, "notes_on_the_results": {"notes": ["Within 1.5 eV of the Fermi level the density of states, per eV and atom and averaged over about 0.1 eV, is highest (1.50) at −1.15 eV. It stays above half of that from −1.88 to −0.43 eV, which reaches beyond those 1.5 eV. Within 1.5 eV of the Fermi level it is lowest (0.061) at +1.30 eV."]}, "run_times": {"this_property": ["Our DFT code, r²SCAN single point with density of states (12 atoms, 648 k-points, 4,046-point k-mesh for the density of states): 18 s on 16 vCPUs (AMD EPYC)."]}}